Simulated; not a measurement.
{"formula": "HfV3O9", "space_group": "Cc", "property": "surface energy and band edges", "of": {"face": "(1 1 0)", "terminations": ["O, with O at 0.37 Å, O at 0.53 Å and HfVO at 1.07 Å beneath it as cut", "V, with O at 0.26 Å beneath it as cut"]}, "method": {"name": "r²SCAN+U (U = 1 eV on V) on a slab", "program": "dft", "known_error": "We haven't tested such a face's values against measurement."}, "notes": ["The slab was started in the crystal's magnetic order, and no other was tried at the face.", "The moments are sizes, for each element's outermost atoms, however deep those lie. Each is within a sphere whose radius is about 0.4 of its atom's shortest bond, so a change in that bond at the face changes the value by that alone.", "The cut breaks 4.2 V–O (1.68 to 1.85 Å) and 2.8 Hf–O (2.06 to 2.10 Å) bonds per nm², for the two new faces together.", "The slab's two sides differ, so its energy and stress are their means, and any pair of numbers is in the order of the terminations.", "The slab is bare and stoichiometric. A learned potential (PET-OMat) chose its cut and starting positions, from which r²SCAN+U relaxed it, with its middle held. A reconstruction may have been missed.", "The values leave out spin–orbit coupling.", "The remaining notes are on the crystal's structure and ground state.", "r²SCAN+U can choose the wrong magnetic order, or give one to a crystal that really has none.", "A U can give moments to a compound with one d electron that really has none, as it does the metal SrVO₃, and VO₂, whose ions really pair."], "caution": "Some of these results are doubtful; see the notes after them.", "values": {"mean_surface_energy_J_per_m2": 0.7, "ionisation_energy_eV": null, "electron_affinity_eV": null, "mean_tensile_surface_stress_averaged_over_directions_N_per_m": 0.1, "outer_atoms_move_out_from_slab_middle_A": [{"O": 0.03}, {"V": -0.8}], "moment_within_spheres_of_topmost_atoms_μB": [{"V": 0.0}, {"V": 1.28}], "their_moment_within_spheres_in_the_crystal_μB": [{"V": 0.13}, {"V": 0.13}]}, "structure": {"cell": {"a": 14.562, "b": 7.153, "c": 10.452, "beta": 126.57}, "sites": [["Hf", "4a", 0, 0.2433, 0], ["V", "4a", 0.1284, 0.4064, 0.8181], ["V", "4a", 0.2543, 0.0413, 0.7553], ["V", "4a", 0.3645, 0.3987, 0.6746], ["O", "4a", 0.0259, 0.3536, 0.8425], ["O", "4a", 0.091, 0.4554, 0.1606], ["O", "4a", 0.1451, 0.0828, 0.1007], ["O", "4a", 0.2005, 0.192, 0.8217], ["O", "4a", 0.2467, 0.4907, 0.5038], ["O", "4a", 0.3242, 0.1715, 0.6953], ["O", "4a", 0.3497, 0.1072, 0.4005], ["O", "4a", 0.4042, 0.4695, 0.3333], ["O", "4a", 0.4708, 0.3779, 0.6549]], "relaxed_in": "r²SCAN+U (U = 1 eV on V)", "starting_structure": "a calculated one from the Alexandria database", "slab": {"atoms": 78, "thickness_A": 18.3, "surface_cell": {"a": 8.11, "b": 9.19, "gamma": 105.9}}}, "ground_state": {"method": "r²SCAN+U", "program": "dft", "energy_above_hull_meV_per_atom": 51, "magnetic_order": "ferromagnetic", "kind_of_order_is_decided_in_this_method": false}, "notes_on_the_results": {"notes": ["Those differ slightly, which adds to the error of any difference between the runs, and can by itself fail a check.", "Once relaxed, the slab seems to have an electric field inside, which tilts its levels from one face to the other. So its levels are unreliable, and aren't given as values.", "Relaxing forms new V–O bonds of 1.74 Å in place of severed ones.", "It moves O atoms by up to 2.7 Å, so the values are of a face that has rearranged, and may no longer end as it was cut.", "The surface stress isn't converged with thickness: a thinner slab gives 0.4 N/m.", "In the slab's middle, the orbitals that have a U started from the crystal's own filling. Near its faces they went on from a thinner slab's, which had started from that too. The free atoms were slightly shaken. Some or all of the outer V ions ended in another filling than the crystal's. The outer ions' other fillings weren't searched, and one may lie lower.", "Another cut of this face, which the learned potential puts about as low or lower, wasn't calculated to the end or failed a check.", "The remaining notes are on the crystal's structure and ground state.", "The magnetic order is undecided, since the lowest states are too close to rank with confidence."]}, "run_times": {"this_property": ["The learned potential PET-OMat, first guess at the structure, which DFT may not use (26 atoms): 10 s on 4 vCPUs (Intel Xeon).", "The learned potential PET-OMat, screening and relaxations of candidate slabs, 5 runs: from 2.2 min (at most 96 atoms, 1 face) to 14 min (at most 96 atoms, 12 faces) on 16 vCPUs (AMD EPYC), summing to 30 min.", "r²SCAN+U single point, 3 runs (spin-polarised, cell with vacuum): from 32 min (78 atoms, 16 k-points) to 58 min (78 atoms, 48 k-points) on 32 vCPUs, summing to 2.3 h.", "r²SCAN+U single point (78 atoms, 12 k-points, spin-polarised, cell with vacuum): 49 min on 16 vCPUs (AMD EPYC).", "r²SCAN+U single point, 17 runs (spin-polarised): from 29 s (26 atoms, 72 k-points) to 36 min (78 atoms, 42 k-points, cell with vacuum) on 16 vCPUs (AMD EPYC), summing to 2.2 h.", "r²SCAN+U single point (130 atoms, 35 k-points, spin-polarised, cell with vacuum): 44 min on 32 vCPUs (AMD EPYC).", "r²SCAN+U relaxation in a fixed cell, 5 runs (spin-polarised): from 2.6 min (26 atoms, 96 k-points, 9 steps) to 7.4 min (78 atoms, 15 k-points, cell with vacuum, 6 steps) on 16 vCPUs (AMD EPYC), summing to 25 min.", "r²SCAN+U relaxation in a fixed cell (52 atoms, 9 k-points, spin-polarised, cell with vacuum, 21 steps): 76 min on 16 vCPUs (AMD EPYC).", "r²SCAN+U single point with band energies, 2 runs (spin-polarised): 22 s (26 atoms, 45 k-points, bands at 1 k-point) and 4.5 min (78 atoms, 16 k-points, bands at 17 k-points, cell with vacuum) on 16 vCPUs (AMD EPYC).", "r²SCAN+U single point with band energies (26 atoms, 18 k-points, bands at 1 k-point, spin-polarised): 33 s on 4 vCPUs (AMD EPYC).", "HSE06 single point with band energies (26 atoms, 18 k-points, bands at 2 k-points, spin-polarised): 91 s on 16 vCPUs (AMD EPYC).", "HSE06 single point, unfinished (52 atoms, 4 k-points, spin-polarised, cell with vacuum): 20 h on 16 vCPUs (AMD EPYC).", "Together these used 502 vCPU-hours.", "These runs were for 5 cuts of its faces together."]}}